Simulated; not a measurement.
{"formula": "BiCuSe2", "space_group": "Pnma", "property": "large polarons", "method": {"name": "r²SCAN+rVV10, by Fröhlich's model and Feynman's solution of it, from the band masses, the Born charges and the vibrations at Γ, with the response to a field in r²SCAN", "program": "dft", "known_error": "In our tests on six simple semiconductors and halides, the electrons' coupling lay within 20% of the value that follows from measurements in five (listed by Devreese, arXiv:cond-mat/0004497) and was half of it in CuCl (whose measured phonon we took from memory), and holes, edges of d or f bands and compounds of Pb, Bi or Po weren't tested."}, "notes": ["Spin–orbit coupling is left out. Where an edge is made of the levels of Bi or Se, other than s levels, it can change that carrier's mass severalfold, and the other values change with the mass.", "Masses are in electron masses, at the polar phonons' energy from each band edge, and α is the Fröhlich coupling. The model leaves out short-range forces, which can trap a carrier whatever its α.", "Here k is in the reciprocal vectors of the cell that is given.", "The remaining notes are on the crystal's structure and ground state.", "The ground state's band edges weren't searched for again with spin–orbit coupling, so its gap with that may be too wide. The ground state's two gaps alone don't show whether spin–orbit coupling has inverted the bands.", "r²SCAN+rVV10 puts Cu's and Ag's filled d levels too high, so such a compound's gap is typically 0.6 to 1.1 eV too narrow, and can close.", "With spin–orbit coupling a gap in r²SCAN+rVV10 is usually too narrow, unless the bands are inverted, so it needn't be nearer the real one than the gap without."], "caution": "Some of these results are doubtful; see the notes after them.", "structure": {"cell": {"a": 6.484, "b": 4.082, "c": 14.851}, "sites": [["Bi", "4c", 0.2299, 0.25, 0.0572], ["Cu", "4c", 0.2485, 0.25, 0.8289], ["Se", "4c", 0.1347, 0.25, 0.4002], ["Se", "4c", 0.3812, 0.25, 0.6774]], "relaxed_in": "r²SCAN+rVV10", "starting_structure": "a calculated one from the Open Quantum Materials Database"}, "values": {"electron_frohlich_coupling": null, "electron_polaron_binding_meV": null, "electron_polaron_mass_m_e": null, "hole_frohlich_coupling": null, "hole_polaron_binding_meV": null, "hole_polaron_mass_m_e": null, "mean_longitudinal_polar_phonon_meV": null}, "ground_state": {"method": "r²SCAN+rVV10", "program": "dft", "energy_above_hull_meV_per_atom": 26, "magnetic_order": "none"}, "notes_on_the_results": {"notes": ["A polar vibration is so soft that the coupling depends on small errors in the forces. The lowest polar one lies at 29 cm⁻¹, and its kinetic energy is 64% Bi and 29% Se. Adding (2.5 meV)² to the square of each vibration's energy changes the coupling by more than our limit of 8%.", "ε∞ is 15.80 and ε₀ is 29.3, and 1/ε∞ − 1/ε₀, as a mean over directions, is 0.0261. The longitudinal polar modes that screen most lie between 6 and 23 meV. One mean stands for them only roughly. Of all this, only ε∞ counts as a value.", "Electrons, at a point near k = (0.5, 0.42, 0.5): the conductivity mass is 0.42, and α uses ⟨√m⟩² = 0.43, over 2 bands. Summed over the polar modes, α is 0.57, and with a mean phonon of 14 meV the length √(ħ/2mω) is 25.2 Å. The polaron is bound by 7.9 meV, and its mass is 0.46. None of these numbers for the electrons counts as a value, since they rest on that soft vibration, and since in r²SCAN+rVV10 another valley at a point near k = (0.29, 0, 0), or a flat stretch of the band, lies within 0.05 eV of their edge, and the model leaves that out.", "Holes, at the zone-boundary point k = (0, 0, 0.5): the conductivity mass is 1.3, and α uses ⟨√m⟩² = 1.3, over 2 bands. Summed over the polar modes, α is 1.01, and with a mean phonon of 14 meV the length √(ħ/2mω) is 14.4 Å. The polaron is bound by 14.1 meV, and its mass is 1.6. By direction and band, the masses run from about 0.48 to 3.7 or more, so one mass stands for them only roughly. None of these numbers for the holes counts as a value, since they rest on that soft vibration.", "With so narrow a calculated gap, ε∞ and a light band's mass can be far off, and the polarons' values with them.", "The remaining notes are on the crystal's structure and ground state.", "Learned potentials relaxed some other structures of this formula and put them higher, and DFT didn't calculate them, so one may still be lower."]}, "run_times": {"this_property": ["r²SCAN+rVV10 finite-difference Γ-point phonons with their ground state (16 atoms, 100 k-points): 6.5 min on 16 vCPUs (Intel Xeon).", "r²SCAN DFPT permittivity and Born charges with their ground state (16 atoms, 100 k-points, 504-point k-mesh for the density and further k-points of its own for the field's response): 7.6 min on 16 vCPUs (AMD EPYC).", "r²SCAN+rVV10 single point with band energies, 2 runs (16 atoms, 64 k-points): 20 s (bands at 56 k-points) and 41 s (bands at 99 k-points) on 16 vCPUs (Intel Xeon).", "r²SCAN+rVV10 single point with band energies, 3 runs (16 atoms, 64 k-points): from 20 s (bands at 1 k-point) to 50 s (bands at 8 k-points) on 4 vCPUs (Intel Xeon), summing to 96 s.", "Together these used 4.1 vCPU-hours."]}}